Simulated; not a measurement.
{"material": "amorphous Si₉₅B₅ oxynitride with 95% N", "nominal_atomic_percent": {"B": 2.14, "N": 54.38, "O": 2.86, "Si": 40.62}, "how_its_cells_were_made": "The learned potential PET-MAD-S 1.6 cooled 6 melts of about 102 atoms (starting temperature 3700 to 4400 K) at 100 to 340 K/ps, with its pressure corrected to DFT's, to 45% of their starting temperature, and then to 300 K in a few ps. VASP, in r²SCAN+rVV10 without spin, then relaxed each glass's atoms and volume at 0 K. Springs kept the hot anions from pairing. So fast a quench leaves more disorder than a real glass has, and the composition may really crystallise or unmix.", "cell": "Number 5 of 6. One cell's values scatter about the glass's.", "atoms_in_the_cell": {"B": 2, "N": 56, "O": 3, "Si": 42}, "structure": {"method": "A learned potential's quench, last relaxed in r²SCAN+rVV10 by our DFT code.", "cubic_cell_side_angstrom": 10.357, "positions_angstrom": {"B": [[2.79, 5.84, 5.9], [8.41, 2.05, 2.82]], "N": [[4.77, 5.13, 0.91], [0.58, 1.45, 10.08], [9.17, 9.62, 1.2], [6.36, 9.1, 2.58], [0.61, 2.91, 4.94], [1.68, 7.66, 2.08], [8.6, 1.48, 6.38], [1.7, 5.2, 1.07], [4.73, 4.82, 8.79], [8.25, 7.47, 3.77], [5.8, 2.65, 0.4], [8.69, 8.81, 5.97], [9.06, 10.09, 3.57], [5.91, 8.37, 5.3], [0.88, 8.86, 10.22], [7.68, 5.22, 2.07], [2.25, 3.6, 9.28], [3.32, 2.12, 4.51], [7.25, 5.22, 9.85], [4.48, 9.91, 8.64], [6.6, 10.14, 10.19], [8.2, 4.01, 7.43], [8.28, 7.89, 9.63], [6.96, 9.47, 7.66], [10.21, 5.48, 3.4], [6.5, 1.75, 8.26], [0.77, 8.41, 4.56], [7.51, 5.11, 4.78], [7.31, 6.68, 7.26], [1.64, 0.16, 2.77], [0.38, 2.84, 7.56], [4.65, 0.72, 6.53], [9.84, 5.35, 6.15], [0.94, 8.06, 7.49], [3.62, 6.79, 5.24], [2.77, 7.0, 9.64], [4.53, 0.85, 2.47], [1.99, 0.61, 8.3], [0.37, 0.2, 6.18], [9.79, 3.97, 0.26], [2.06, 4.89, 5.11], [6.17, 2.83, 5.75], [3.96, 8.91, 0.86], [9.37, 10.13, 8.54], [5.59, 7.43, 9.52], [5.75, 3.6, 3.05], [3.7, 8.62, 3.57], [2.94, 9.28, 6.19], [0.37, 5.52, 8.74], [9.72, 6.59, 0.99], [7.24, 1.33, 2.32], [9.7, 1.88, 2.15], [5.57, 6.57, 3.17], [2.71, 5.75, 7.34], [3.39, 3.16, 6.73], [2.89, 2.85, 1.88]], "O": [[8.31, 1.9, 10.15], [3.26, 5.45, 2.95], [8.27, 2.88, 3.87]], "Si": [[5.95, 5.16, 2.29], [4.34, 6.28, 9.71], [4.14, 8.43, 5.36], [9.37, 8.66, 4.43], [5.75, 4.22, 10.05], [2.3, 3.22, 5.33], [9.7, 2.29, 0.49], [1.59, 6.73, 8.21], [9.63, 8.18, 0.35], [0.97, 4.58, 10.04], [6.57, 7.86, 3.73], [7.79, 10.04, 2.28], [6.79, 1.52, 9.92], [6.86, 3.56, 4.39], [1.21, 9.0, 6.18], [10.25, 0.29, 2.41], [4.68, 9.53, 2.33], [8.49, 5.79, 3.49], [3.33, 10.34, 7.46], [8.62, 5.22, 0.62], [7.17, 8.24, 6.5], [7.91, 9.48, 9.14], [3.09, 4.43, 1.68], [5.74, 0.31, 7.74], [9.13, 10.24, 6.83], [10.29, 1.88, 6.13], [0.62, 10.26, 9.24], [2.34, 8.17, 0.5], [0.69, 6.2, 2.03], [7.14, 6.74, 9.02], [5.69, 2.12, 2.1], [1.44, 2.18, 8.77], [5.14, 9.07, 9.93], [1.86, 8.86, 3.3], [9.97, 4.39, 7.62], [3.28, 4.27, 8.02], [3.94, 6.72, 3.59], [7.41, 2.54, 7.02], [0.4, 4.7, 4.86], [8.09, 5.38, 6.38], [2.97, 1.56, 2.88], [4.52, 2.22, 5.8]]}}, "density": {"method": "The volume that VASP's r²SCAN+rVV10 gave after the learned potential's quench.", "known_error": "It was 4% from the measured density (root mean square) in 45 oxide glasses and dense films.", "g_per_cm3": 3.04}, "thermal_conductivity": {"method": "Calculated by the harmonic theory of Allen and Feldman, in r²SCAN+rVV10 without spin, by our plane-wave PAW DFT code. That relaxed the cell's atoms again at its volume, to 0.003 eV/Å, and found its force constants by perturbation theory, at 500 eV and Γ. They were interpolated to 4×4×4 wavevectors, with the long-ranged forces of the Born charges. A mode's diffusivity sums its couplings to the others by the heat flux, and we gave that sum's delta function a Gaussian's standard deviation of 1.9 meV, which is four spacings of the lower half of the modes. The modes have Bose–Einstein statistics, and the structure is frozen at every temperature. Anharmonicity, the long free paths of sound waves, any electrons' heat and a film's interfaces are left out.", "known_error": "It usually reads low, and it failed its check on films. For about 55 bulk oxide glasses at room temperature, it gave a median 0.8 of the measured value, and 0.65 to 1.1 for eight in ten. About a quarter of those were measured as diffusivities, which we multiplied by our own heat capacities. For 19 oxide and nitride films the median was 0.8 too, but that range was 0.5 to 1.6, and it predicted the changes between one laboratory's films no better than assuming none. In–Zn and In–Ga–Zn oxides read 0.45 to 0.75, and no oxide of Hf or Zr could be checked. Other temperatures are nearly unchecked, and the cold values can be much lower still, as Si₃N₄'s was at 100 K.", "cautions": ["Some of these results are doubtful; see the notes after them."], "at_300_k_w_per_m_k": 1.48, "along_x_y_and_z_at_300_k_w_per_m_k": [1.59, 1.49, 1.35], "by_temperature_w_per_m_k": {"100 K": 0.511, "150 K": 0.851, "200 K": 1.12, "250 K": 1.32, "300 K": 1.48, "400 K": 1.68, "500 K": 1.81, "600 K": 1.88}, "notes_on_the_results": {"cautions": ["In this cell, halving or doubling the Gaussian changes the value at 100 K by 21%."]}}, "dielectric_response": {"method": "Perturbation theory in r²SCAN+rVV10 by our DFT code, on a shifted 2×2×2 mesh, with the ions' part from the harmonic modes at Γ. One soft mode can dominate that part in a cell.", "known_error": "These weren't themselves checked against measurements. In 356 oxide cells both constants were a median 2% above those of a method in VASP, whose static constant erred by about 25% against measured oxides. That one was 1.6 to 1.8 times too high for five of nine films with much La or Zr, and only 0.4 to 0.6 of the four highest measured constants, those of Nb₂O₅, SrTa₂O₆, LaLuO₃ and a bismuth borate.", "electronic_dielectric_constant": 4.08, "static_dielectric_constant": 8.29, "mean_born_charges_e": {"B": 2.3, "N": -2.46, "O": -2.02, "Si": 3.32}}, "notes_on_the_results": {"remarks": ["1 of the 6 melts showed Bragg peaks at first, and ended amorphous only when cooled again, faster."]}, "run_times": ["r²SCAN+rVV10 relaxation, perturbation theory with a field and Allen–Feldman sums in our DFT code (103 atoms): 329 s on 16 vCPUs (AMD EPYC)."]}